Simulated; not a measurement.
{"formula": "Ba2AgIrO6", "space_group": "Fm-3m", "property": "magnetic ground state among collinear orders", "method": {"name": "r²SCAN", "program": "dft", "known_error": "On oxides and halides that come out as metals without a U in our tests, it told rightly whether a magnet has a net moment or is an antiferromagnet in 25 of 44, and gave moments to 32 of 38 that have no magnetic order. Its competing phases and elements may have used any of our builds. Put on one zero, their energies agreed within 0.13 meV per atom in nine of ten, but about one magnetic run in fifty ended in another state."}, "notes": ["The moments are spins alone, and a site's is that within a sphere whose radius is about 0.4 of its atom's shortest bond. That holds only a third to three quarters of a 4d or 5d ion's spin.", "The values with spin–orbit coupling rest on a further run, with no atom moved and the spins started along c. All the others leave it out.", "Without a U, r²SCAN can turn an insulating oxide or halide with moments into a metal.", "The magnetic orders were compared without spin–orbit coupling, which is strong on Ir, and can change which is lowest.", "r²SCAN can give a metal moments that are too large, or that the real one lacks, and can choose the wrong order."], "caution": "Some of these results are doubtful; see the notes after them.", "structure": {"cell": {"a": 8.321}, "sites": [["Ag", "4a", 0, 0, 0], ["Ba", "8c", 0.25, 0.25, 0.25], ["Ir", "4b", 0.5, 0.5, 0.5], ["O", "24e", 0.2685, 0, 0]], "relaxed_in": "r²SCAN", "starting_structure": "a calculated one from the Alexandria database"}, "values": {"magnetic_order": "ferromagnetic", "kind_of_order_is_decided_in_this_method": false, "net_moment_μB_per_formula_unit": 3.55, "magnetisation_T": 0.29, "site_moments_μB": {"Ag": 0.38, "Ir": 1.08, "O": 0.24}, "spin_polarisation_at_fermi_level_percent": null, "with_spin_orbit": {"sizes_of_spin_moments_μB": {"Ag": 0.36, "Ir": 0.98, "O": 0.22}, "net_spin_moment_μB_per_formula_unit": 3.27}, "without_it_on_the_same_k_points": {"sizes_of_spin_moments_μB": {"Ag": 0.38, "Ir": 1.07, "O": 0.24}, "net_spin_moment_μB_per_formula_unit": 3.52}, "list_of_orders": [{"order": "spins opposed in 2/3 of the Ir–Ir pairs at 5.88 Å (no moment on Ag)", "energy_meV_per_magnetic_atom": -0.1}, {"order": "parallel spins", "energy_meV_per_magnetic_atom": 0}, {"order": "spins opposed in 1/3 of the Ag–Ir pairs at 4.16 Å and 2/3 of the Ir–Ir pairs at 5.88 Å", "energy_meV_per_magnetic_atom": 4.5}, {"order": "Ag opposed to Ir (spins opposed in all of the Ag–Ir pairs at 4.16 Å and none of the Ir–Ir pairs at 5.88 Å) (0.2 μB on Ag)", "energy_meV_per_magnetic_atom": 34}]}, "ground_state": {"method": "r²SCAN", "program": "dft", "energy_above_hull_meV_per_atom": 40}, "notes_on_the_results": {"notes": ["By their coarse meshes of k-points, the list's energies can be several meV off.", "The magnetic order is undecided, since the lowest states are too close to rank with confidence. One of them has opposed spins and no net moment, and the values are for another. The pairs that O bridges at over 140° are Ag–O–Ir at 4.16 Å (180°).", "This is the lowest state found from 16 collinear starts. The list's distances and energies, per Ag or Ir atom, are from rougher runs with fewer k-points, on the structure relaxed from parallel spins. With the full k-points, and relaxed only where that promised a gain, the best other state (spins opposed in 1/3 of the Ag–Ir pairs at 4.16 Å and 2/3 of Ir–Ir at 5.88 Å) lies 1.8 meV per Ag or Ir atom higher. The list leaves out further states, from +9.2 up.", "It isn't a half-metal: the majority spin has a gap of 2.74 eV, but the Fermi level lies 0.08 eV below it.", "No value is given for the spin polarisation at the Fermi level, since the states vary too steeply with energy there for an average to describe them."]}}